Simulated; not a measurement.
{"formula": "Tl2TiBr6", "space_group": "P2_1/c", "property": "Bader charges", "method": {"name": "r²SCAN+rVV10, with Bader's analysis of the density", "program": "our DFT code", "known_error": "In our tests on over 100 crystals, our DFT code's and VASP's mean charges of an element differed by 0.01 e in the median, and by about 0.3 e at most, in perchlorates, where our DFT code's match a calculation with all the electrons."}, "notes": ["A Bader charge is not an oxidation state: in a salt it's usually smaller, and in an alloy it also counts how the atoms share the space.", "Our own script averages the atoms' charges, and gives any maximum of the density on a bond between two like atoms of a non-metal or metalloid to those atoms.", "The values leave out spin–orbit coupling.", "The remaining notes are on the crystal's structure and ground state.", "The gap of a halide in r²SCAN+rVV10 is typically 25 to 35% too narrow, by our tests."], "values": {"mean_charges_e": {"Tl": 0.74, "Ti": 1.94, "Br": -0.57}, "mean_basin_volumes_Å3": {"Tl": 30.4, "Ti": 9.1, "Br": 33.2}}, "structure": {"cell": {"a": 7.183, "b": 7.205, "c": 12.589, "beta": 124.4}, "sites": [["Tl", "4e", 0.2608, 0.0342, 0.7516], ["Ti", "2a", 0, 0, 0], ["Br", "4e", 0.1992, -0.0015, 0.2405], ["Br", "4e", 0.2266, 0.7232, 0.0172], ["Br", "4e", 0.2974, 0.2107, 0.0215]], "relaxed_in": "r²SCAN+rVV10", "starting_structure": "a calculated one from the Alexandria database"}, "ground_state": {"method": "r²SCAN+rVV10", "program": "our DFT code", "energy_above_hull_meV_per_atom": 0, "magnetic_order": "none"}, "run_times": {"this_property": ["Our DFT code, r²SCAN+rVV10 single point with Bader charges (18 atoms, 72 k-points): 10 s on 16 vCPUs (AMD EPYC)."]}}